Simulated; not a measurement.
{"formula": "CaYNi4", "space_group": "F-43m", "property": "plasma frequency and Fermi velocity", "method": {"name": "r²SCAN", "program": "The DFT code and BoltzTraP2 26.3.1", "known_error": "In our tests on 28 metals, its plasma frequencies missed the measured ones by 13% in the median and were mostly too high, most of all in the magnets Fe and FeSn, at 1.7 and 2.6 times the measured."}, "notes": ["BoltzTraP2 interpolated the bands from 195 irreducible k-points. The sums over the Fermi surface are at 300 K, without spin–orbit coupling. The plasma frequency is Drude's, unscreened. All electrons are taken to have one mean free path λ, which isn't calculated. Correlations that make electrons heavier are left out.", "These are the figures of the magnetic order that is given, and can change much with that order."], "caution": "The crystal's structure or ground state is in some doubt; see the notes after the results.", "structure": {"cell": {"a": 7.113}, "sites": [["Ca", "4a", 0, 0, 0], ["Y", "4c", 0.25, 0.25, 0.25], ["Ni", "16e", 0.6251, 0.6251, 0.6251]], "relaxed_in": "r²SCAN", "starting_structure": "a calculated one from the Open Quantum Materials Database"}, "values": {"plasma_frequency_eV": 3.58, "rms_fermi_velocity_1e5_m_per_s": 2.71, "resistivity_times_mean_free_path_1e-16_ohm_m2": 11.4, "spin_polarisation_of_current_percent": -12}, "ground_state": {"method": "r²SCAN", "program": "dft", "energy_above_hull_meV_per_atom": 29, "magnetic_order": "ferromagnetic", "kind_of_order_is_decided_in_this_method": false}, "notes_on_the_results": {"notes": ["The mean plasma frequency is 2.37 eV for the majority spin and 2.69 eV for the minority spin, which add in squares. In these sums the two spins have 0.33 and 0.67 states per eV and atom, with root-mean-square velocities of 3.12 and 2.48 × 10⁵ m/s. With one relaxation time, the current's spin polarisation is 12%, in favour of the minority spin.", "The remaining notes are on the crystal's structure and ground state.", "The magnetic order is undecided, since the lowest states are too close to rank with confidence. DFT often gives a metal weak moments that the real one lacks, so this one's may not be real."]}, "run_times": {"this_property": ["r²SCAN single point with band energies, 2 runs (6 atoms, 1,024 k-points, spin-polarised): 22 s (bands at 35 k-points) and 28 s (bands at 84 k-points) on 4 vCPUs (AMD EPYC).", "r²SCAN single point with band energies, 3 runs (6 atoms, 1,024 k-points, spin-polarised): from 15 s (bands at 195 k-points) to 24 s (bands at 320 k-points) on 16 vCPUs, summing to 63 s.", "BoltzTraP2, band interpolation and Boltzmann transport, 3 runs (6 atoms, 16 bands): from 7 s (35 irreducible k-points) to 8 s (84 irreducible k-points) on 4 vCPUs (AMD EPYC), summing to 22 s.", "Together these used 22 vCPU-minutes."]}}